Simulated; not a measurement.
{"formula": "La2Ru3", "space_group": "Fdd2", "property": "plasma frequency and Fermi velocity", "method": {"name": "r²SCAN", "program": "The DFT code and BoltzTraP2 26.3.1", "known_error": "In our tests on 28 metals, its plasma frequencies missed the measured ones by 13% in the median and were mostly too high, most of all in the magnets Fe and FeSn, at 1.7 and 2.6 times the measured."}, "notes": ["BoltzTraP2 interpolated the bands from 3340 irreducible k-points. The sums over the Fermi surface are at 300 K, without spin–orbit coupling. The plasma frequency is Drude's, unscreened. All electrons are taken to have one mean free path λ, which isn't calculated. Correlations that make electrons heavier are left out."], "caution": "The crystal's structure or ground state is in some doubt; see the notes after the results.", "structure": {"cell": {"a": 10.444, "b": 15.145, "c": 5.643}, "sites": [["La", "16b", 0.0842, 0.2045, 0], ["Ru", "8a", 0, 0, 0.268], ["Ru", "16b", 0.094, 0.1288, 0.4605]], "relaxed_in": "r²SCAN", "starting_structure": "a calculated one from the Alexandria database"}, "values": {"plasma_frequency_eV": 1.52, "rms_fermi_velocity_1e5_m_per_s": 2.15, "resistivity_times_mean_free_path_1e-16_ohm_m2": 50.7, "lowest_plasma_frequency_eV": 1.08, "highest_plasma_frequency_eV": 1.74, "resistivity_times_mean_free_path_along_best_axis_1e-16_ohm_m2": 40.5, "resistivity_times_mean_free_path_along_worst_axis_1e-16_ohm_m2": 87.0}, "ground_state": {"method": "r²SCAN", "program": "dft", "energy_above_hull_meV_per_atom": 27, "magnetic_order": "none"}, "notes_on_the_results": {"notes": ["The plasma frequency is 1.74 eV along a, 1.64 along b and 1.08 along c, with a root mean square of 1.52. On their own k-mesh, these sums have 0.42 states per eV and atom at the Fermi level.", "The resistivity times λ is 40.5 × 10⁻¹⁶ Ω m² along a, 43.6 along b and 87.0 along c, with a harmonic mean of 50.7.", "The remaining notes are on the crystal's structure and ground state.", "Another structure of this formula, one from Alexandria in space group Cmce, lies 14 meV per atom below the crystal."]}, "run_times": {"this_property": ["r²SCAN single point with band energies, 11 runs (10 atoms, 240 k-points): from 19 s (bands at 70 k-points) to 1.8 min (bands at 320 k-points) on 16 vCPUs, summing to 12 min.", "BoltzTraP2, band interpolation and Boltzmann transport, 4 runs (10 atoms, 7 bands): from 2 s (70 irreducible k-points) to 7 s (1,144 irreducible k-points) on 4 vCPUs (Intel Xeon), summing to 16 s.", "BoltzTraP2, band interpolation and Boltzmann transport (10 atoms, 7 bands, 3,340 irreducible k-points): 46 s on 32 vCPUs (AMD EPYC).", "Together these used 3.6 vCPU-hours."]}}